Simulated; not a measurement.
{"formula": "K3SbI6", "space_group": "P2_1/c", "property": "Bader charges", "method": {"name": "r²SCAN+rVV10, with Bader's analysis of the density", "program": "our DFT code", "known_error": "In our tests on over 100 crystals, our DFT code's and VASP's mean charges of an element differed by 0.01 e in the median, and by about 0.3 e at most, in perchlorates, where our DFT code's match a calculation with all the electrons."}, "notes": ["A Bader charge is not an oxidation state: in a salt it's usually smaller, and in an alloy it also counts how the atoms share the space.", "Our own script averages the atoms' charges, and gives any maximum of the density on a bond between two like atoms of a non-metal or metalloid to those atoms.", "The values leave out spin–orbit coupling.", "The remaining notes are on the crystal's structure and ground state.", "The gap of a halide in r²SCAN+rVV10 is typically 25 to 35% too narrow, by our tests.", "With spin–orbit coupling a gap in r²SCAN+rVV10 is usually too narrow, so it needn't be nearer the real one than the gap without."], "caution": "The crystal's structure or ground state is in some doubt; see the notes after the results.", "values": {"mean_charges_e": {"K": 0.83, "Sb": 1.1, "I": -0.6}, "mean_basin_volumes_Å3": {"K": 22.9, "Sb": 22.9, "I": 55.2}}, "structure": {"cell": {"a": 7.946, "b": 8.981, "c": 14.108, "beta": 122.83}, "sites": [["K", "2a", 0, 0, 0], ["K", "4e", 0.2005, 0.1089, 0.7501], ["Sb", "2d", 0.5, 0, 0.5], ["I", "4e", 0.1202, 0.1642, 0.4375], ["I", "4e", 0.2829, 0.7032, 0.4301], ["I", "4e", 0.4132, 0.0479, 0.265]], "relaxed_in": "r²SCAN+rVV10", "starting_structure": "a calculated one from the Alexandria database"}, "ground_state": {"method": "r²SCAN+rVV10", "program": "our DFT code", "energy_above_hull_meV_per_atom": 21, "magnetic_order": "none"}, "notes_on_the_results": {"notes": ["The remaining notes are on the crystal's structure and ground state.", "Learned potentials relaxed some other structures of this formula and put them higher, and DFT didn't calculate them, so one may still be lower.", "The ground state's band edges weren't searched for again with spin–orbit coupling, so its gap with that may be too wide."]}, "run_times": {"this_property": ["Our DFT code, r²SCAN+rVV10 single point with Bader charges (20 atoms, 60 k-points): 37 s on 16 vCPUs (Intel Xeon)."]}}